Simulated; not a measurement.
{"formula": "Ce2WC2", "space_group": "P4_2/mnm", "property": "electric field gradients and quadrupole couplings", "method": {"name": "r²SCAN", "program": "dft", "known_error": "In our tests on 74 crystals, none a known magnet or with a U, 83 quadrupole couplings lay typically 10% from the measured ones, but small ones can be far off, and in four salts with nearly degenerate d orbitals Fe's Mössbauer splittings were mostly 1.6 to 3 times too large."}, "notes": ["The gradients are for atoms at rest. Vzz is the tensor's principal value of largest size. A site's number counts its element's sites in the structure's order.", "Spin–orbit coupling is left out, which can move the gradients at and beside Ce and W. In our tests it moved some heavy elements' by next to nothing, and Bi's in Bi₂Se₃ by over half.", "We haven't compared a gradient at W with measurement, so the known error doesn't cover it.", "The gradients are those of the magnetic state, whose order, uneven filling of the orbitals or slight distortion can give a site a gradient or an asymmetry that the structure's symmetry forbids. Where it makes a site's atoms differ, the largest is given.", "The remaining notes are on the crystal's structure and ground state.", "r²SCAN leaves the 4f electron of trivalent Ce at the Fermi level, which can make an insulator a metal. A partly filled 4f shell has several states in r²SCAN, and a calculation can end in one that is up to 0.1 eV per atom above the lowest."], "caution": "Some of these results are doubtful; see the notes after them.", "structure": {"cell": {"a": 5.656, "c": 10.497}, "sites": [["Ce", "8j", 0.1866, 0.1866, 0.3432], ["W", "4f", 0.1792, 0.1792, 0], ["C", "4c", 0, 0.5, 0], ["C", "4e", 0, 0, 0.1431]], "relaxed_in": "r²SCAN", "starting_structure": "a calculated one from the Materials Project"}, "values": {"sites": {"Ce": {"Vzz_1e21_V_per_m2": null}, "W": {"Vzz_1e21_V_per_m2": -30.1, "asymmetry": 0.26}, "C1": {"Vzz_1e21_V_per_m2": -2.79, "asymmetry": 0.41, "Vzz_axis": "at right angles to c (towards a neighbouring W)"}, "C2": {"Vzz_1e21_V_per_m2": -0.25, "asymmetry": 0.67, "Vzz_axis": "along c"}}}, "ground_state": {"method": "r²SCAN", "program": "dft", "energy_above_hull_meV_per_atom": 0, "magnetic_order": "antiferromagnetic", "kind_of_order_is_decided_in_this_method": false}, "notes_on_the_results": {"notes": ["In 10²¹ V/m², Vzz comes out as +16.5 (asymmetry 0.95) at Ce. That isn't given as a value, since the f shell may be partly filled, and this calculation can't be relied on for which of its orbitals are filled.", "By Löwdin's projections, C1's p orbital along the axis of Vzz holds 1.22 electrons, and the two across it 1.04 each on average; C2's p orbital along the axis of Vzz holds 1.08 electrons, and the two across it 1.08 each on average. These counts move charge from anions to cations, so they compare only between sites with like neighbours, and to about 0.03 electron. In our tests an imbalance of under 0.2 electron followed the gradient poorly.", "At W, a coarser mesh of k-points may change the gradient by up to a quarter, or by 0.04 × 10²¹ V/m² where it is small.", "Where the asymmetry is near 1, Vzz's sign and axis say little.", "The remaining notes are on the crystal's structure and ground state.", "The magnetic order is undecided, since the lowest states are too close to rank with confidence. DFT often gives a metal weak moments that the real one lacks, so this one's may not be real."]}, "run_times": {"this_property": ["r²SCAN single point with electric field gradients, 2 runs (20 atoms, spin-polarised): 3.4 min (294 k-points) and 5.0 min (576 k-points) on 16 vCPUs (AMD EPYC).", "r²SCAN single point (20 atoms, 294 k-points, spin-polarised): 2.5 min on 16 vCPUs (AMD EPYC).", "Together these used 2.9 vCPU-hours."]}}